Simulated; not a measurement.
{"formula": "HfNbMn", "space_group": "Imma", "property": "magnetic ordering temperature, exchange couplings and magnons", "method": {"name": "r²SCAN linear response, with a classical Monte Carlo", "program": "The DFT code and UppASD 6.0.2"}, "notes": ["The spins are turned slightly, with all the electrons free to relax, and the energy is mapped on E = −Σ J e·e over pairs of unit vectors, so a positive J favours parallel spins.", "The Curie–Weiss temperature is much rougher than an ordering temperature, and can have the wrong sign where couplings compete.", "A coupling's neighbours are the number of such pairs that an atom of its first site has, on average.", "The values leave out spin–orbit coupling.", "The remaining notes are on the crystal's structure and ground state.", "r²SCAN can give a metal moments that are too large, or that the real one lacks, and can choose the wrong order."], "caution": "Some of these results are doubtful; see the notes after them.", "values": {"neel_temperature_K": 361, "mean_field_temperature_K": 507, "curie_weiss_temperature_K": -333, "model_keeps_the_order": true, "magnon_bandwidth_meV": 117, "fastest_magnon_speed_km_per_s": 49, "slowest_magnon_speed_km_per_s": 38, "mean_spins_by_hirshfeld_partitioning_μB": {"Mn": 2.9}, "chief_couplings": [{"pair": "Mn–Mn", "distance_Å": 2.62, "neighbours": 2, "spins": "opposed", "J_meV": -15.3}, {"pair": "Mn–Mn", "distance_Å": 4.65, "neighbours": 4, "spins": "parallel", "J_meV": -4.8}, {"pair": "Mn–Mn", "distance_Å": 5.25, "neighbours": 2, "spins": "parallel", "J_meV": -5.0}, {"pair": "Mn–Mn", "distance_Å": 5.34, "neighbours": 4, "spins": "opposed", "J_meV": -20.5}, {"pair": "Mn–Mn", "distance_Å": 5.34, "neighbours": 2, "spins": "parallel", "J_meV": 10.5}, {"pair": "Mn–Mn", "distance_Å": 5.34, "neighbours": 4, "spins": "opposed", "J_meV": 2.1}, {"pair": "Mn–Mn", "distance_Å": 7.01, "neighbours": 8, "spins": "parallel", "J_meV": 1.6}, {"pair": "Mn–Mn", "distance_Å": 7.48, "neighbours": 4, "spins": "parallel", "J_meV": 2.3}, {"pair": "Mn–Mn", "distance_Å": 7.63, "neighbours": 2, "spins": "parallel", "J_meV": 2.5}]}, "structure": {"cell": {"a": 5.249, "b": 5.33, "c": 7.629}, "sites": [["Hf", "4e", 0, 0.25, 0.6236], ["Nb", "4a", 0, 0, 0], ["Mn", "4c", 0.25, 0.25, 0.25]], "relaxed_in": "r²SCAN", "starting_structure": "a calculated one from the Alexandria database"}, "ground_state": {"method": "r²SCAN", "program": "dft", "energy_above_hull_meV_per_atom": 50, "magnetic_order": "antiferromagnetic"}, "notes_on_the_results": {"notes": ["With all its spins parallel, the crystal lies 39 meV per spin above this order in r²SCAN, which is far less than in the model. So its spins don't follow the model, and none of these values can be relied on.", "In this calculation it is a metal. The spins of Mn are given the atoms' own moments, by Hirshfeld's partitioning, since the DFT code's figure for the moment that turns with each is much smaller, or of the other sign. The magnons depend on that choice, and are rough.", "All of one atom's couplings add up to: Mn +131 meV. In such a sum each counts as positive where it favours this order. The model fades them out between 12 and 24 Å, and each sum is of the faded ones, though the chief couplings are given whole. In the model, parallel spins lie 109 meV per spin above this order, with the structure held.", "In the model this order is stable against every small turn, so no spiral, canting or other order lies lower.", "Couplings that oppose this order cancel 37% of those that favour it. The Monte Carlo's figure is sensitive to errors in that share.", "The magnons are from linear spin-wave theory without anisotropy. The higher magnons would be broadened by the electrons' spin flips.", "The response is on a k-mesh of 500 points, with a smearing of 0.1 eV.", "A metal's distant couplings converge slowly. In our test on 142 metals of up to 16 atoms, by the force theorem, a k-mesh 1.5 times as fine, with the couplings faded out by 36 Å, changed the mean-field temperature by a median 1%. It changed those stiffnesses and magnon speeds that we would give as values by a median 3%, and one in ten by over 14%, and it reversed the order's stability against small turns in 9 of the metals."]}, "run_times": {"this_property": ["r²SCAN single point (12 atoms, 72 k-points, spin-polarised, light settings): 20 s on 4 vCPUs (AMD EPYC).", "r²SCAN single point with exchange couplings (12 atoms, 500 k-points, spin-polarised): 26 min on 16 vCPUs (Intel Xeon).", "UppASD, classical Heisenberg Monte Carlo temperature scan with the model's ground state and spin waves (4 spins and 2,176 couplings per cell, supercells of some thousands of spins): 4.7 min on 4 vCPUs (Intel Xeon).", "Together these used 7.4 vCPU-hours."]}}